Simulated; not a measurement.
{"formula": "LaYCu2O2Te2", "space_group": "P4mm", "property": "large polarons", "method": {"name": "r²SCAN, by Fröhlich's model and Feynman's solution of it, from the band masses, the Born charges and the vibrations at Γ", "program": "dft", "known_error": "In our tests on six simple semiconductors and halides, the electrons' coupling lay within 20% of the value that follows from measurements in five (listed by Devreese, arXiv:cond-mat/0004497) and was half of it in CuCl (whose measured phonon we took from memory), and holes, edges of d or f bands and compounds of Pb, Bi or Po weren't tested."}, "notes": ["Spin–orbit coupling is left out. Where an edge is made of the levels of Te, other than s levels, it can change that carrier's mass severalfold, and the other values change with the mass.", "Masses are in electron masses, at the polar phonons' energy from each band edge, and α is the Fröhlich coupling. The model leaves out short-range forces, which can trap a carrier whatever its α.", "The remaining notes are on the crystal's structure and ground state.", "r²SCAN puts Cu's and Ag's filled d levels too high, so such a compound's gap is typically 0.6 to 1.1 eV too narrow, and can close.", "With spin–orbit coupling a gap in r²SCAN is usually too narrow, so it needn't be nearer the real one than the gap without."], "caution": "Some of these results are doubtful; see the notes after them.", "structure": {"cell": {"a": 4.079, "c": 9.401}, "sites": [["La", "1a", 0, 0, 0], ["Y", "1b", 0.5, 0.5, 0.24], ["Cu", "2c", 0.5, 0, 0.6211], ["O", "2c", 0.5, 0, 0.1323], ["Te", "1a", 0, 0, 0.4416], ["Te", "1b", 0.5, 0.5, 0.7997]], "relaxed_in": "r²SCAN", "starting_structure": "a calculated one from the Open Quantum Materials Database"}, "values": {"electron_frohlich_coupling": 2.27, "electron_polaron_binding_meV": 76, "electron_polaron_mass_m_e": null, "hole_frohlich_coupling": 1.42, "hole_polaron_binding_meV": 48, "hole_polaron_mass_m_e": null, "mean_longitudinal_polar_phonon_meV": 33}, "ground_state": {"method": "r²SCAN", "program": "dft", "energy_above_hull_meV_per_atom": 38, "magnetic_order": "none"}, "notes_on_the_results": {"notes": ["ε∞ is 8.06 and ε₀ is 19.4, and 1/ε∞ − 1/ε₀, as a mean over directions, is 0.0725. The longitudinal polar modes that screen most lie between 11 and 63 meV. One mean stands for them only roughly.", "Electrons, at M: the conductivity mass is 1.2, and α uses ⟨√m⟩² = 2.1. Summed over the polar modes, α is 2.27, and with a mean phonon of 33 meV the length √(ħ/2mω) is 7.4 Å. The polaron is bound by 76.1 meV, and its mass is 2.2. With the band's anisotropy, the coupling adds to the polaron's mass, to first order, as α = 3.09 would in a round band. By direction and band, the masses run from about 0.57 to 4.7 or more, so one mass stands for them only roughly. The band is no ellipsoid, and by a rough estimate its warping could change the polaron's mass by over a fifth. So the polaron's mass counts as no value. Another valley at Γ, 0.14 eV further from the gap, is left out.", "Holes, at Γ: the conductivity mass is 0.51, and α uses ⟨√m⟩² = 0.83, over 2 bands. Summed over the polar modes, α is 1.42, and with a mean phonon of 33 meV the length √(ħ/2mω) is 11.7 Å. The polaron is bound by 48.3 meV, and its mass is 0.68. With the band's anisotropy, the coupling adds to the polaron's mass, to first order, as α = 1.59 would in a round band. By direction and band, the masses run from about 0.18 to 6.0 or more, so one mass stands for them only roughly. The band is no ellipsoid, and by a rough estimate its warping could change the polaron's mass by over a fifth. So the polaron's mass counts as no value.", "Each band within 0.12 eV of an edge is calculated out to 0.4 Å⁻¹ from it, and interpolated smoothly between the calculated directions. The conductivity mass is from the carriers' mean squared speed in those bands, by Boltzmann's weights. Their kT is set to two fifths of the phonons' energy, so that a parabolic band's current would be carried at that energy.", "For the coupling and the range of masses, a band is taken as a parabola in each direction, which understates α and the polaron's mass where it flattens further out. Where it doesn't reach the phonons' energy, the parabola is fitted where it comes nearest to that, and is rough. In the coupling, a split-off band counts by its Boltzmann factor at 300 K, or is left out if it's over 0.04 eV away and flat in some direction. A polaron's mass is the conductivity mass times the factor that Feynman's whole solution gives for the ellipsoid that best fits its band.", "In this method a strain lowers the structure's energy, so it is mechanically unstable, and these values are for it undistorted.", "With so narrow a calculated gap, ε∞ and a light band's mass can be far off, and the polarons' values with them."]}, "run_times": {"this_property": ["r²SCAN DFPT Γ-point phonons, permittivity and Born charges with their ground state (8 atoms, 100 k-points, further k-points of its own for the field's response): 36 s on 16 vCPUs (AMD EPYC).", "r²SCAN single point with band energies, 4 runs (8 atoms, 64 k-points): from 9 s (bands at 3 k-points) to 17 s (bands at 49 k-points) on 4 vCPUs (AMD EPYC), summing to 46 s.", "r²SCAN single point with band energies (8 atoms, 64 k-points, bands at 169 k-points): 49 s on 4 vCPUs (Intel Xeon).", "Together these used 16 vCPU-minutes."]}}